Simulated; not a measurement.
{"formula": "Y2PtTe", "space_group": "R-3m", "property": "orbital make-up of the electronic states", "method": {"name": "r²SCAN+rVV10, with Löwdin's projections of the states", "program": "our DFT code", "known_error": "In our tests on 61 crystals, our DFT code and VASP agreed within 0.05 eV on a centre and 1 point on a share nine times in ten, but another choice of orbitals often changes a share by 10 to 60% of itself, and typically moves a centre by 0.1 eV, or by 0.3 for an early metal's d and 0.7 for a metal's p."}, "notes": ["Our DFT code projects the states on free atoms' orbitals, made orthogonal by Löwdin's method, and our own script averages over energy, so counts and shares are approximate.", "A shell's centre is the mean energy of the middle 80% of its filled states, over all its element's atoms, and its marks are the means around their 10% and 90% points. Its count includes its share of the bonds, so a formally empty shell has one too.", "Energies are from the Fermi level, and states are counted down to −12 eV, or −17 for Y 4d, Te 5s and Te 5p. A shell may have gaps between its marks, so its centre is a mean and needn't be a level. Weight in a distant band can pull a mark far out, and the centre too.", "Densities of states are of both spins, and are converged to about 5%, except beside narrow peaks and in dips. Those at the Fermi level are averaged over about 0.1 eV, so beside a steep edge they take in its tail.", "The rest of the states lies in shells that aren't named, such as most elements' outer s, or in no orbital, as between the atoms. Most metals' empty p shells aren't projected on, so their neighbours' counts and shares take in part of that weight.", "The d shell of Y is wide enough to take in part of the neighbours' states, so its weight in the filled states and at the Fermi level can be too high.", "These states are calculated without spin–orbit coupling, which would split Pt 5d and Te 5p."], "values": {"filled_shells": {"Y 4d": {"electrons_per_atom": 2.0, "centre_eV": -2.9, "lower_mark_eV": -5.9, "upper_mark_eV": -0.3}, "Pt 5d": {"electrons_per_atom": 9.0, "centre_eV": -3.71, "lower_mark_eV": -4.3, "upper_mark_eV": -3.0}, "Te 5s": {"electrons_per_atom": 1.7, "centre_eV": -11.9, "lower_mark_eV": -12.3, "upper_mark_eV": -10.8}, "Te 5p": {"electrons_per_atom": 4.6, "centre_eV": -3.48, "lower_mark_eV": -5.0, "upper_mark_eV": -2.1}}, "states_at_the_fermi_level_per_eV_per_atom": 0.59, "mean_states_per_eV_per_atom_in_ranges_from_the_fermi_level": {"−1.5 to 0 eV": 0.33, "−0.3 to 0 eV": 0.42, "0 to 0.3 eV": 0.68, "0 to 1.5 eV": 0.66}, "shares_at_the_fermi_level_percent": {"Y 4d": 68, "Te 5p": 4, "Pt 5d": 2, "the rest": 26}, "states_at_the_fermi_level_per_eV_per_atom_of_its_element": {"Y 4d": 0.79, "Pt 5d": 0.039, "Te 5s": 0.012, "Te 5p": 0.1}}, "structure": {"cell": {"a": 4.13, "c": 21.715}, "sites": [["Y", "6c", 0, 0, 0.2626], ["Pt", "3a", 0, 0, 0], ["Te", "3b", 0, 0, 0.5]], "relaxed_in": "r²SCAN+rVV10", "starting_structure": "a calculated one from the Alexandria database"}, "ground_state": {"method": "r²SCAN+rVV10", "program": "our DFT code", "energy_above_hull_meV_per_atom": 64, "magnetic_order": "none"}, "notes_on_the_results": {"notes": ["Within 1.5 eV of the Fermi level the density of states, per eV and atom and averaged over about 0.1 eV, is highest (1.08) at +1.10 eV. It stays above half of that from +0.63 to +1.33 eV. Within 1.5 eV of the Fermi level it is lowest (0.047) at the lower end of that range."]}, "run_times": {"this_property": ["Our DFT code, r²SCAN+rVV10 single point with density of states (4 atoms, 10×10×10 k-mesh, 19×19×19 k-mesh for the density of states): 23 s on 16 vCPUs (Intel Xeon)."]}}